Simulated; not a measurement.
{"formula": "CsDyCdSe3", "space_group": "Cmcm", "property": "Bader charges", "method": {"name": "r²SCAN+rVV10, with Bader's analysis of the density", "program": "our DFT code", "known_error": "In our tests on ten compounds of lanthanides with 4f in the core, our DFT code's charge on the lanthanide was 0.03 to 0.08 e higher than VASP's, and no other element's differed by more."}, "notes": ["Sites are numbered by element in the order of the structure's list, and are given only where an element's atoms differ by 0.05 e or more.", "A Bader charge is not an oxidation state: in a salt it's usually smaller, and in an alloy it also counts how the atoms share the space.", "Our own script averages the atoms' charges, and gives any maximum of the density on a bond between two like atoms of a non-metal or metalloid to those atoms.", "The remaining notes are on the crystal's structure and ground state.", "Dy is calculated as trivalent, with its 4f electrons held in the core, so their moment and levels are left out. Its PAW file is pslibrary's, regenerated with an added f projector that was set by agreement with VASP.", "The gap in r²SCAN+rVV10 is usually too narrow, but the 4f levels that are left out, above all Pr's and Tb's, can really lie inside a wide gap, and make the real one narrower still."], "values": {"mean_charges_e": {"Cs": 0.81, "Dy": 1.9, "Cd": 0.65, "Se": -1.12}, "charges_of_unlike_sites_e": {"Se1": -1.08, "Se2": -1.14}, "mean_basin_volumes_Å3": {"Cs": 37.9, "Dy": 16.6, "Cd": 19.8, "Se": 37.1}}, "structure": {"cell": {"a": 4.239, "b": 15.825, "c": 11.058}, "sites": [["Cs", "4c", 0, 0.257, 0.25], ["Dy", "4a", 0, 0, 0], ["Cd", "4c", 0, 0.543, 0.25], ["Se", "4c", 0, 0.9407, 0.25], ["Se", "8f", 0, 0.3792, 0.5439]], "relaxed_in": "r²SCAN+rVV10", "starting_structure": "a measured one from the Crystallography Open Database"}, "ground_state": {"method": "r²SCAN+rVV10", "program": "our DFT code", "energy_above_hull_meV_per_atom": 0, "magnetic_order_without_4f_moments": "none"}, "run_times": {"this_property": ["Our DFT code, r²SCAN+rVV10 single point with Bader charges (12 atoms, 120 k-points): 41 s on 4 vCPUs (AMD EPYC)."]}}